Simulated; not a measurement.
{"formula": "Y3CuGeSe7", "space_group": "P6_3", "property": "point defect", "of": {"defect": "Al on Ge's site"}, "method": {"name": "HSE06 supercell at one k-point, with the atoms held where r²SCAN left them after a search in PBEsol, and corrected for its size", "program": "VASP 6.6.1, with our DFT code for the band gap and the permittivities, and pydefect 0.10.1 for the correction"}, "notes": ["Charges from +1 to −1 were calculated, in a supercell of 48 atoms whose images lie 10.3 Å apart. There, at one mean-value k-point, away from Γ, VASP relaxed eight defect structures with PBEsol, and then, with r²SCAN, the best at each charge that the defect held. A relaxation stops, often at its first step in the second functional, once it is predicted to gain under 4 meV more in the first or 8 meV in the second, and that gain is counted. One that runs out of steps may have up to 50 meV left. The size correction (after Kumagai and Oba) uses a static permittivity of 16.2 to 16.9 by axis.", "Only the nearest neighbours are listed, so longer bonds may be left out.", "The remaining notes are on the crystal's structure and ground state.", "r²SCAN puts Cu's and Ag's filled d levels too high, so such a compound's gap is typically 0.6 to 1.1 eV too narrow, and can close."], "caution": "Some of these results are doubtful; see the notes after them.", "structure": {"cell": {"a": 10.267, "c": 6.18}, "sites": [["Y", "6c", 0.1406, 0.3573, 0], ["Cu", "2a", 0, 0, 0.4282], ["Ge", "2b", "1/3", "2/3", 0.5832], ["Se", "2b", "1/3", "2/3", 0.2038], ["Se", "6c", 0.0938, 0.5724, 0.7456], ["Se", "6c", 0.1064, 0.2615, 0.4491]], "relaxed_in": "r²SCAN", "starting_structure": "a calculated one from the Materials Project"}, "values": {"host_band_gap_eV": 2.06, "stable_charges": [0, -1], "transition_levels": [{"charges": "0/-1", "above_valence_band_eV": null, "below_conduction_band_eV": null}]}, "ground_state": {"method": "r²SCAN", "program": "our DFT code", "energy_above_hull_meV_per_atom": 9, "magnetic_order": "none"}, "notes_on_the_results": {"notes": ["VASP then ran HSE06 on two of the defect's structures and on the perfect cell, with the atoms held. Those are the states that were stable in r²SCAN or might become so, and the hybrid hasn't tested any other charge. The valence-band top is the perfect cell's highest level, moved by r²SCAN's step from its k-point to the true top, and the gap of 2.1 eV is HSE06's by our DFT code.", "A carrier is widely spread in the hybrid. In so small a cell its exchange with itself and the size correction then make its level too deep, so that isn't settled. In our tests such acceptors came out 0.15 to 0.35 eV deeper than measured.", "As the Fermi level rises through the gap, the defect's charge goes from 0 to −1. (0/−1) isn't settled, and came out 0.13 eV above the valence-band top and 1.93 eV below the conduction-band bottom. No positive state was found to be stable in the gap.", "Counting from the valence-band top, the study from r²SCAN's energies, in the same gap, has (0/−1) shallow, about 0.04 eV from the valence-band top by a hydrogen-like model.", "At a charge of −1, it has 4 Se at 2.34 to 2.38 Å, where Ge had 4 Se at 2.36 Å. At a charge of 0, with one unpaired electron and 59% of the atoms' spin on two Cu and six Se, it has 4 Se at 2.34 to 2.38 Å, where Ge had 4 Se at 2.36 Å.", "At a charge of 0 a carrier has a wide orbital, which in so small a cell gains up to 0.12 eV too much by exchange with itself, so it may be bound that much less."], "on_the_method": {"known_error": "Only two deep acceptors' levels were checked, which were 0.06 and 0.13 eV deeper than measured."}}, "run_times": {"this_property": ["Our DFT code, r²SCAN single point (24 atoms, 36 k-points): 33 s on 4 vCPUs (AMD EPYC).", "Our DFT code, HSE06 single point with band energies (24 atoms, 45 k-points, bands at 2 k-points): 3.8 min on 32 vCPUs (AMD EPYC).", "Our DFT code, r²SCAN single point with band energies (24 atoms, 45 k-points, bands at 4 k-points): 33 s on 4 vCPUs (AMD EPYC).", "Our DFT code, r²SCAN DFPT Γ-point phonons, permittivity and Born charges with their ground state (24 atoms, 45 k-points, further k-points of its own for the field's response): 3.3 min on 16 vCPUs (AMD EPYC).", "pydefect, finite-size charge corrections, 9 runs: 2 to 3 s each on 4 vCPUs, summing to 19 s.", "Its runs, timed or not, include those on the perfect crystal, and the semilocal search for the defect's structures."]}}